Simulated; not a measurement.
{"series": "GaN with n B on cation sites, in a cell of 48 formula units, as a film at -2% strain", "what_changes": "the number n", "about": "These values are gathered from the members' own records, and the series may have further members that aren't given here. A pair of members is compared in the methods that have both. The methods disagree on it if two put it in opposite orders, each by more than any stated margin, and it's otherwise too close to tell if one is within that margin. Signs are counted likewise. A percentage is null where the mean size is within the margin. Agreement between methods doesn't show that they're right.", "quantities": [{"quantity": "the wurtzite phase's gap, in eV", "methods_and_checks": ["DFT, from structures that the learned potential PET-MAD proposed. Each semilocal functional has its own relaxations, and any other method is a single point on those of r²SCAN+rVV10. A film is a bulk cell, strained from its own composition's stress-free wurtzite phase. The gap counts a defect's level. The nearest checks against measurements follow. The HSE06 gap, against AlScN, AlBN, AlYN and ZnMgO films: 12% off on 13 values (mark 10%); the changes are 39% off; 7 of 8 go the right way. This missed our marks."], "members": [{"member": "n = 0 (Ga48N48)", "r²SCAN+rVV10": 2.44, "r²SCAN": 2.43, "PBEsol": 1.95, "LDA": 2.18, "HSE06": 3.35, "G₀W₀@r²SCAN": 3.72}, {"member": "n = 2 (Ga46B2N48)", "r²SCAN+rVV10": 2.54, "r²SCAN": 2.54, "PBEsol": 2.05, "LDA": 2.28, "HSE06": 3.46}, {"member": "n = 4 (Ga44B4N48)", "r²SCAN+rVV10": 2.64, "r²SCAN": 2.64, "PBEsol": 2.16, "LDA": 2.39, "HSE06": 3.57}, {"member": "n = 8 (Ga40B8N48)", "r²SCAN+rVV10": 2.84, "r²SCAN": 2.79, "PBEsol": 2.36, "LDA": 2.59, "HSE06": 3.74}], "agreement": {"margin": 0.03, "all methods": {"on_each_member's_sign": {"agree": 4, "disagree": 0}, "on_each_pair's_order": {"agree": 6, "disagree": 0}}, "r²SCAN against r²SCAN+rVV10": {"on_each_member's_sign": {"agree": 4, "disagree": 0}, "on_each_pair's_order": {"agree": 6, "disagree": 0}, "mean_difference": -0.015, "mean_absolute_difference_as_percent_of_the_mean_size": 0.6, "mean_absolute_difference_in_changes_between_members_as_percent_of_their_mean_size": 12.3}, "PBEsol against r²SCAN+rVV10": {"on_each_member's_sign": {"agree": 4, "disagree": 0}, "on_each_pair's_order": {"agree": 6, "disagree": 0}, "mean_difference": -0.485, "mean_absolute_difference_as_percent_of_the_mean_size": 18.5, "mean_absolute_difference_in_changes_between_members_as_percent_of_their_mean_size": 3.1}, "LDA against r²SCAN+rVV10": {"on_each_member's_sign": {"agree": 4, "disagree": 0}, "on_each_pair's_order": {"agree": 6, "disagree": 0}, "mean_difference": -0.255, "mean_absolute_difference_as_percent_of_the_mean_size": 9.8, "mean_absolute_difference_in_changes_between_members_as_percent_of_their_mean_size": 3.1}, "HSE06 against r²SCAN+rVV10": {"on_each_member's_sign": {"agree": 4, "disagree": 0}, "on_each_pair's_order": {"agree": 6, "disagree": 0}, "mean_difference": 0.915, "mean_absolute_difference_as_percent_of_the_mean_size": 35.0, "mean_absolute_difference_in_changes_between_members_as_percent_of_their_mean_size": 7.7}}}, {"quantity": "the barrier to uniform reversal by the layered hexagonal structure, in meV per formula unit", "methods_and_checks": ["DFT, from structures that the learned potential PET-MAD proposed. Each semilocal functional has its own relaxations, and any other method is a single point on those of r²SCAN+rVV10. A film is a bulk cell, strained from its own composition's stress-free wurtzite phase. A barrier is its top over the starting state, so it leaves out the larger climb from any lower structure on the way. Barriers have no measured values. The nearest checks against measurements follow, for r²SCAN+rVV10. The steepest slope of a uniform reversal's energy against its polarisation, in stress-free cells, against alloy films' coercive fields: 4.0 times as large on 9 values (mark 50%). This missed our marks. In clamped AlScN it's 6 times. Films switch by nuclei and moving walls. That slope's relative changes, against those of coercive fields: the changes are 39% off; 12 of 14 go the right way. This met our marks."], "members": [{"member": "n = 0 (Ga48N48)", "r²SCAN+rVV10": 705.4, "r²SCAN": 683.9, "PBEsol": 672.4, "LDA": 710.8, "HSE06": 693.9, "RPA@r²SCAN": 721.7}, {"member": "n = 2 (Ga46B2N48)", "r²SCAN+rVV10": 631.1, "r²SCAN": 604.3, "PBEsol": 600.9, "LDA": 638.3, "HSE06": 615.9}, {"member": "n = 4 (Ga44B4N48)", "r²SCAN+rVV10": 555.7, "r²SCAN": 526.1, "PBEsol": 531.5, "LDA": 569.5, "HSE06": 530.3}, {"member": "n = 8 (Ga40B8N48)", "r²SCAN+rVV10": 458.0, "r²SCAN": 426.4, "PBEsol": 448.2, "LDA": 483.4, "HSE06": 429.4}], "agreement": {"margin": 2.0, "all methods": {"on_each_member's_sign": {"agree": 4, "disagree": 0}, "on_each_pair's_order": {"agree": 6, "disagree": 0}}, "r²SCAN against r²SCAN+rVV10": {"on_each_member's_sign": {"agree": 4, "disagree": 0}, "on_each_pair's_order": {"agree": 6, "disagree": 0}, "mean_difference": -27.4, "mean_absolute_difference_as_percent_of_the_mean_size": 4.7, "mean_absolute_difference_in_changes_between_members_as_percent_of_their_mean_size": 4.0}, "PBEsol against r²SCAN+rVV10": {"on_each_member's_sign": {"agree": 4, "disagree": 0}, "on_each_pair's_order": {"agree": 6, "disagree": 0}, "mean_difference": -24.3, "mean_absolute_difference_as_percent_of_the_mean_size": 4.1, "mean_absolute_difference_in_changes_between_members_as_percent_of_their_mean_size": 9.2}, "LDA against r²SCAN+rVV10": {"on_each_member's_sign": {"agree": 4, "disagree": 0}, "on_each_pair's_order": {"agree": 6, "disagree": 0}, "mean_difference": 12.9, "mean_absolute_difference_as_percent_of_the_mean_size": 2.2, "mean_absolute_difference_in_changes_between_members_as_percent_of_their_mean_size": 8.1}, "HSE06 against r²SCAN+rVV10": {"on_each_member's_sign": {"agree": 4, "disagree": 0}, "on_each_pair's_order": {"agree": 6, "disagree": 0}, "mean_difference": -20.2, "mean_absolute_difference_as_percent_of_the_mean_size": 3.4, "mean_absolute_difference_in_changes_between_members_as_percent_of_their_mean_size": 7.5}}}, {"quantity": "the barrier on the lowest free path found, in meV per formula unit", "methods_and_checks": ["DFT, from structures that the learned potential PET-MAD proposed. Each semilocal functional has its own relaxations, and any other method is a single point on those of r²SCAN+rVV10. A film is a bulk cell, strained from its own composition's stress-free wurtzite phase. A barrier is its top over the starting state, so it leaves out the larger climb from any lower structure on the way. On a free path the rows of atoms needn't reverse in step, so its barrier depends on the cell's size. The main method is r²SCAN+rVV10. The other methods have only the saddle that is highest in the main one. Barriers have no measured values. The nearest checks against measurements follow, for r²SCAN+rVV10. The steepest slope of a uniform reversal's energy against its polarisation, in stress-free cells, against alloy films' coercive fields: 4.0 times as large on 9 values (mark 50%). This missed our marks. In clamped AlScN it's 6 times. Films switch by nuclei and moving walls. That slope's relative changes, against those of coercive fields: the changes are 39% off; 12 of 14 go the right way. This met our marks."], "members": [{"member": "n = 0 (Ga48N48)", "r²SCAN+rVV10": 141.5, "r²SCAN": 133.8, "PBEsol": 132.8, "LDA": 142.3, "HSE06": 131.4}, {"member": "n = 2 (Ga46B2N48)", "r²SCAN+rVV10": 126.1, "r²SCAN": 118.8, "PBEsol": 118.0, "LDA": 127.0, "HSE06": 115.9}, {"member": "n = 4 (Ga44B4N48)", "r²SCAN+rVV10": 125.7, "r²SCAN": 117.8, "PBEsol": 120.6, "LDA": 130.2, "HSE06": 115.5}, {"member": "n = 8 (Ga40B8N48)", "r²SCAN+rVV10": 117.6, "r²SCAN": 109.3, "PBEsol": 114.1, "LDA": 123.7, "HSE06": 106.9}], "agreement": {"margin": 2.0, "all methods": {"on_each_member's_sign": {"agree": 4, "disagree": 0}, "on_each_pair's_order": {"agree": 5, "disagree": 0, "too_close_to_tell": 1}}, "r²SCAN against r²SCAN+rVV10": {"on_each_member's_sign": {"agree": 4, "disagree": 0}, "on_each_pair's_order": {"agree": 5, "disagree": 0, "too_close_to_tell": 1}, "mean_difference": -7.8, "mean_absolute_difference_as_percent_of_the_mean_size": 6.1, "mean_absolute_difference_in_changes_between_members_as_percent_of_their_mean_size": 4.4}, "PBEsol against r²SCAN+rVV10": {"on_each_member's_sign": {"agree": 4, "disagree": 0}, "on_each_pair's_order": {"agree": 5, "disagree": 0, "too_close_to_tell": 1}, "mean_difference": -6.35, "mean_absolute_difference_as_percent_of_the_mean_size": 5.0, "mean_absolute_difference_in_changes_between_members_as_percent_of_their_mean_size": 25.8}, "LDA against r²SCAN+rVV10": {"on_each_member's_sign": {"agree": 4, "disagree": 0}, "on_each_pair's_order": {"agree": 5, "disagree": 0, "too_close_to_tell": 1}, "mean_difference": 3.08, "mean_absolute_difference_as_percent_of_the_mean_size": 2.4, "mean_absolute_difference_in_changes_between_members_as_percent_of_their_mean_size": 27.0}, "HSE06 against r²SCAN+rVV10": {"on_each_member's_sign": {"agree": 4, "disagree": 0}, "on_each_pair's_order": {"agree": 5, "disagree": 0, "too_close_to_tell": 1}, "mean_difference": -10.3, "mean_absolute_difference_as_percent_of_the_mean_size": 8.1, "mean_absolute_difference_in_changes_between_members_as_percent_of_their_mean_size": 2.5}}}, {"quantity": "the polarisation that reverses by the layered hexagonal structure, in μC/cm²", "methods_and_checks": ["DFT, from structures that the learned potential PET-MAD proposed. Each semilocal functional has its own relaxations, and any other method is a single point on those of r²SCAN+rVV10. A film is a bulk cell, strained from its own composition's stress-free wurtzite phase. The nearest checks against measurements follow, for r²SCAN+rVV10. The polarisation, against the remanent one of AlScN, AlBN, AlYN, AlGdN, GaScN and ZnMgO films: 7% off on 15 values (mark 10%); the changes are 37% off; 6 of 6 go the right way. This met our marks."], "members": [{"member": "n = 0 (Ga48N48)", "r²SCAN+rVV10": 142.6, "r²SCAN": 142.0, "PBEsol": 141.9, "LDA": 145.2}, {"member": "n = 2 (Ga46B2N48)", "r²SCAN+rVV10": 144.9, "r²SCAN": 144.0, "PBEsol": 144.5, "LDA": 147.6}, {"member": "n = 4 (Ga44B4N48)", "r²SCAN+rVV10": 146.4, "r²SCAN": 145.4, "PBEsol": 146.1, "LDA": 149.4}, {"member": "n = 8 (Ga40B8N48)", "r²SCAN+rVV10": 149.4, "r²SCAN": 148.3, "PBEsol": 149.9, "LDA": 153.1}], "agreement": {"margin": 0.3, "all methods": {"on_each_member's_sign": {"agree": 4, "disagree": 0}, "on_each_pair's_order": {"agree": 6, "disagree": 0}}, "r²SCAN against r²SCAN+rVV10": {"on_each_member's_sign": {"agree": 4, "disagree": 0}, "on_each_pair's_order": {"agree": 6, "disagree": 0}, "mean_difference": -0.9, "mean_absolute_difference_as_percent_of_the_mean_size": 0.6, "mean_absolute_difference_in_changes_between_members_as_percent_of_their_mean_size": 7.3}, "PBEsol against r²SCAN+rVV10": {"on_each_member's_sign": {"agree": 4, "disagree": 0}, "on_each_pair's_order": {"agree": 6, "disagree": 0}, "mean_difference": -0.225, "mean_absolute_difference_as_percent_of_the_mean_size": 0.3, "mean_absolute_difference_in_changes_between_members_as_percent_of_their_mean_size": 16.9}, "LDA against r²SCAN+rVV10": {"on_each_member's_sign": {"agree": 4, "disagree": 0}, "on_each_pair's_order": {"agree": 6, "disagree": 0}, "mean_difference": 3.0, "mean_absolute_difference_as_percent_of_the_mean_size": 2.1, "mean_absolute_difference_in_changes_between_members_as_percent_of_their_mean_size": 16.4}}}]}